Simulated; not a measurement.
{"formula": "RbCa(CO3)F", "space_group": "P-6m2", "property": "refractive index and optical absorption", "method": {"name": "r²SCAN by independent particles, moved to HSE06's gap, without excitons, local fields, phonons or spin–orbit coupling", "program": "dft", "known_error": "In our tests on 54 crystals with direct gaps over 1.2 eV, it missed the refractive index measured below the gap by 3% on average, while Abbe numbers were about a quarter too high, and absorption near the edge was often only half the measured."}, "notes": ["Local fields, which are strong in a molecule or a molecular ion, would lower the index most along its bonds, and can halve the birefringence, though they hardly changed a carbonate's.", "The onsets share the error of HSE06's gap. In our tests on 19 crystals other than halides to which it gave over 6 eV, HSE06 missed the measured gap, mostly an edge of absorption, by 0.65 eV on average, and was usually too narrow.", "The remaining notes are on the crystal's structure and ground state.", "The gap in r²SCAN is typically 20 to 30% too narrow, by our tests."], "values": {"refractive_index_at_long_wavelengths": 1.55, "electronic_permittivity": 2.41, "refractive_index_at_589_nm": 1.56, "refractive_index_at_589_nm_by_polarisation": {"across c": 1.6, "along c": 1.49}, "birefringence_at_long_wavelengths": 0.103, "birefringence_at_589_nm": 0.109, "abbe_number": 71, "onset_of_direct_absorption_at_1_per_μm_eV": 7.78, "onset_above_band_gap_eV": 1.63, "onset_of_direct_absorption_at_10_per_μm_eV": 8.65, "direct_absorption_at_589_nm_per_μm": 0, "efficiency_of_an_ideal_solar_cell_0.5_μm_thick_by_direct_absorption_percent": 0.0}, "structure": {"cell": {"a": 5.136, "c": 4.582}, "sites": [["Rb", "1a", 0, 0, 0], ["Ca", "1d", "1/3", "2/3", 0.5], ["C", "1f", "2/3", "1/3", 0.5], ["O", "3k", 0.811, 0.189, 0.5], ["F", "1c", "1/3", "2/3", 0]], "relaxed_in": "r²SCAN", "starting_structure": "a calculated one from the Alexandria database"}, "ground_state": {"method": "r²SCAN", "program": "dft", "energy_above_hull_meV_per_atom": 22, "magnetic_order": "none"}, "notes_on_the_results": {"notes": ["Every transition is moved up by 1.18 eV, which makes the least direct gap 6.15 eV, as in HSE06. That is also its band gap.", "The transition across r²SCAN's least direct gap, at Γ, is forbidden or nearly so: its Kane energy 2|p|²/m is under 0.01 eV. The first transition at that point whose mean Kane energy is 1 eV or more lies 1.56 eV higher.", "Direct absorption that is under 1 per μm, but can still matter in a thick piece, begins at the least direct gap of 6.15 eV.", "Some polarisation reaches 1 per μm at 7.75 eV, and at 8.00 eV all of them do, a spread of 0.25 eV. By axis, it is first reached at 7.75 eV across c and 8.00 eV along c.", "Up to 13 eV, the mean ε₂, smoothed by 0.1 eV, has a peak of 5.9 at 9.1 eV.", "The remaining notes are on the crystal's structure and ground state.", "The crystal lies 22 meV per atom above another structure of this formula, a measured one (COD 4107200) in space group P-62m."]}, "run_times": {"this_property": ["HSE06 single point (7 atoms, 4×4×4 k-mesh): 8 s on 16 vCPUs (Intel Xeon).", "r²SCAN single point with independent-particle optics (7 atoms, 6×6×6 k-mesh, 52 bands, k·p interpolation between the k-points): 32 s on 4 vCPUs (Intel Xeon).", "r²SCAN single point with independent-particle optics (7 atoms, 6×6×6 k-mesh, 1 k-point for the optics, 20 empty bands): 13 s on 4 vCPUs (Intel Xeon).", "Together these used 5.1 vCPU-minutes."]}}